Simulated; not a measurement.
{"formula": "Ba2PCl", "space_group": "R-3m", "property": "Bader charges", "method": {"name": "r²SCAN+rVV10, with Bader's analysis of the density", "program": "our DFT code", "known_error": "In our tests on over 100 crystals, our DFT code's and VASP's mean charges of an element differed by 0.01 e in the median, and by about 0.3 e at most, in perchlorates, where our DFT code's match a calculation with all the electrons."}, "notes": ["A Bader charge is not an oxidation state: in a salt it's usually smaller, and in an alloy it also counts how the atoms share the space.", "Our own script averages the atoms' charges, and gives any maximum of the density on a bond between two like atoms of a non-metal or metalloid to those atoms.", "The remaining notes are on the crystal's structure and ground state.", "The gap in r²SCAN+rVV10 is typically 20 to 30% too narrow, by our tests."], "values": {"mean_charges_e": {"Ba": 1.38, "P": -1.89, "Cl": -0.87}, "mean_basin_volumes_Å3": {"Ba": 29.8, "P": 43.0, "Cl": 36.6}}, "structure": {"cell": {"a": 4.644, "c": 22.351}, "sites": [["Ba", "6c", 0, 0, 0.2579], ["P", "3a", 0, 0, 0], ["Cl", "3b", 0, 0, 0.5]], "relaxed_in": "r²SCAN+rVV10", "starting_structure": "a measured one from the Crystallography Open Database"}, "ground_state": {"method": "r²SCAN+rVV10", "program": "our DFT code", "energy_above_hull_meV_per_atom": 0, "magnetic_order": "none"}, "run_times": {"this_property": ["Our DFT code, r²SCAN+rVV10 single point with Bader charges (4 atoms, 256 k-points): 9 s on 4 vCPUs (AMD EPYC)."]}}